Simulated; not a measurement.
{"formula": "Ce3Si2", "space_group": "P4/mbm", "property": "magnetic moments under pressure", "method": {"name": "r²SCAN, from cells of slightly less and more volume with the shape and atoms relaxed, at 0 K", "program": "dft", "known_error": "In our tests of r²SCAN on three strongly magnetic metals, the net moment's fall with pressure was within 12% of the measured one in two of them, but three times too small in YFe₂, and in 29 crystals whose d ln m/d ln V was 1 or more, another meta-GGA found no magnetic order in half, and typically differed by a factor of two in the rest."}, "notes": ["The remaining notes are on the crystal's structure and ground state.", "r²SCAN leaves the 4f electron of trivalent Ce at the Fermi level, which can make an insulator a metal. A partly filled 4f shell has several states in r²SCAN, and a calculation can end in one that is up to 0.1 eV per atom above the lowest.", "r²SCAN can give a metal moments that are too large, or that the real one lacks, and can choose the wrong order."], "caution": "Some of these results are doubtful; see the notes after them.", "structure": {"cell": {"a": 7.793, "c": 4.241}, "sites": [["Ce", "2a", 0, 0, 0], ["Ce", "4h", 0.178, 0.678, 0.5], ["Si", "4g", 0.3893, 0.8893, 0]], "relaxed_in": "r²SCAN", "starting_structure": "a calculated one from the Materials Project"}, "values": {"log_moment_slope_with_log_volume": null, "hydrostatic_bulk_modulus_GPa": null}, "ground_state": {"method": "r²SCAN", "program": "dft", "energy_above_hull_meV_per_atom": 11, "magnetic_order": "ferrimagnetic", "kind_of_order_is_decided_in_this_method": false}, "notes_on_the_results": {"notes": ["Under pressure the energy jumps in a strained cell, as it does where the electrons end in another state, so no slope is given.", "Its elastic constants didn't settle whether the structure is mechanically stable, and these results are for it with its symmetry kept.", "The remaining notes are on the crystal's structure and ground state.", "The magnetic order is undecided, since the lowest states are too close to rank with confidence.", "In its magnetic order, a distortion strains the crystal by up to 0.3% and shifts atoms by up to 0.02 Å, which is averaged out in the structure that is given."]}, "run_times": {"this_property": ["r²SCAN relaxation in a fixed cell (20 atoms, 192 k-points, spin-polarised, 4 steps): 18 min on 16 vCPUs (AMD EPYC).", "r²SCAN relaxation in a fixed cell, 4 runs (20 atoms, 192 k-points, spin-polarised, 5 steps): 68 to 90 min each on 32 vCPUs (AMD EPYC), summing to 5.0 h.", "r²SCAN relaxation in a fixed cell, with its SCF unconverged, 4 runs (20 atoms, 192 k-points, spin-polarised): 8.2 to 10 min each on 16 vCPUs (AMD EPYC), summing to 37 min.", "Together these used 176 vCPU-hours."]}}